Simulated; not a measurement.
{"series": "On ZnF₂(110), one Zn atom takes one CF₃COO after another", "what_changes": "their number", "about": "These values are gathered from the members' own records, and the series may have further members that aren't given here. A pair of members is compared in the methods that have both. The methods disagree on it if two put it in opposite orders, each by more than any stated margin, and it's otherwise too close to tell if one is within that margin. Signs are counted likewise. A percentage is null where the mean size is within the margin. Agreement between methods doesn't show that they're right.", "quantities": [{"quantity": "the energy to take up the last ligand from its acid, in eV", "methods_and_checks": ["A model of a step in thermal atomic layer etching. Materials and reagents are varied systematically, so this pair needn't be a known or workable etch. Each value is the energy of its equation's right side less the left, so a large positive one is a very unfavourable step. What isn't in square brackets is a gas. Each gas is the one written molecule, though some would condense or form dimers, as those of Al and Ga do strongly. Plane-wave PAW DFT, with no zero-point terms. Learned potentials proposed the structures, r²SCAN+rVV10 converged them, and any other method is a single point on those. RPBE has no dispersion term, so can put a state that dispersion binds, as it does a large adsorbed molecule, far too high. This sort missed our check against the temperatures at which chlorosilanes and TiCl₄ begin to etch fluoride powders, which tests only an order. Over 17 cases, the energy of an atom's whole removal from one flat face in r²SCAN+rVV10 put 28 of 38 like pairs (74%) in the measured order, where the mark was 75% and chance gives 50%. Those cases rest on seven slabs, and no other ligand or sort of surface was tested. With two or more ligands on the atom, one search alone can miss a far lower form. "], "members": [{"member": "1", "note": "[surface] + CF₃COOH → [Zn with 1 CF₃COO] + HF.", "r²SCAN+rVV10": -0.65, "HSE06-D3(BJ)": -0.58, "rev-vdW-DF2": -0.52, "RPBE": 0.03, "ωB97M-V": -0.67}, {"member": "2", "note": "[Zn with 1 CF₃COO] + CF₃COOH → [Zn with 2 CF₃COO] + HF. By a learned potential, the surface with 2 CF₃COO on its Zn atom and 2 F fewer is metastable by about 0.5 eV.", "r²SCAN+rVV10": -0.1, "HSE06-D3(BJ)": 0.1, "rev-vdW-DF2": 0.09, "RPBE": 0.96, "ωB97M-V": -0.08}], "agreement": {"margin": 0.03, "all methods but RPBE": {"on_each_member's_sign": {"agree": 1, "disagree": 1}, "on_each_pair's_order": {"agree": 1, "disagree": 0}}, "all methods": {"on_each_member's_sign": {"agree": 0, "disagree": 1, "too_close_to_tell": 1}, "on_each_pair's_order": {"agree": 1, "disagree": 0}}, "HSE06-D3(BJ) against r²SCAN+rVV10": {"on_each_member's_sign": {"agree": 1, "disagree": 1}, "on_each_pair's_order": {"agree": 1, "disagree": 0}, "mean_difference": 0.135, "mean_absolute_difference_as_percent_of_the_mean_size": 36.0, "mean_absolute_difference_in_changes_between_members_as_percent_of_their_mean_size": 23.6}, "rev-vdW-DF2 against r²SCAN+rVV10": {"on_each_member's_sign": {"agree": 1, "disagree": 1}, "on_each_pair's_order": {"agree": 1, "disagree": 0}, "mean_difference": 0.16, "mean_absolute_difference_as_percent_of_the_mean_size": 42.7, "mean_absolute_difference_in_changes_between_members_as_percent_of_their_mean_size": 10.9}, "ωB97M-V against r²SCAN+rVV10": {"on_each_member's_sign": {"agree": 2, "disagree": 0}, "on_each_pair's_order": {"agree": 1, "disagree": 0}, "mean_difference": 0.0, "mean_absolute_difference_as_percent_of_the_mean_size": 5.3, "mean_absolute_difference_in_changes_between_members_as_percent_of_their_mean_size": 7.3}, "RPBE against r²SCAN+rVV10": {"on_each_member's_sign": {"agree": 0, "disagree": 1, "too_close_to_tell": 1}, "on_each_pair's_order": {"agree": 1, "disagree": 0}, "mean_difference": 0.87, "mean_absolute_difference_as_percent_of_the_mean_size": 232.0, "mean_absolute_difference_in_changes_between_members_as_percent_of_their_mean_size": 69.1}}}, {"quantity": "the energy for the atom to leave with its ligands, in eV", "methods_and_checks": ["A model of a step in thermal atomic layer etching. Materials and reagents are varied systematically, so this pair needn't be a known or workable etch. Each value is the energy of its equation's right side less the left, so a large positive one is a very unfavourable step. What isn't in square brackets is a gas. Each gas is the one written molecule, though some would condense or form dimers, as those of Al and Ga do strongly. Plane-wave PAW DFT, with no zero-point terms. Learned potentials proposed the structures, r²SCAN+rVV10 converged them, and any other method is a single point on those. RPBE has no dispersion term, so can put a state that dispersion binds, as it does a large adsorbed molecule, far too high. This sort missed our check against the temperatures at which chlorosilanes and TiCl₄ begin to etch fluoride powders, which tests only an order. Over 17 cases, the energy of an atom's whole removal from one flat face in r²SCAN+rVV10 put 28 of 38 like pairs (74%) in the measured order, where the mark was 75% and chance gives 50%. Those cases rest on seven slabs, and no other ligand or sort of surface was tested. With two or more ligands on the atom, one search alone can miss a far lower form. "], "members": [{"member": "1", "note": "[Zn with 1 CF₃COO] → [vacancy] + ZnF(CF₃COO). In r²SCAN+rVV10 the vacancy can heal by 0.7 eV.", "r²SCAN+rVV10": 4.55, "HSE06-D3(BJ)": 4.03, "rev-vdW-DF2": 3.57, "RPBE": 1.82, "ωB97M-V": 4.38}, {"member": "2", "note": "[Zn with 2 CF₃COO] → [vacancy] + Zn(CF₃COO)₂. By a learned potential, the surface with 2 CF₃COO on its Zn atom and 2 F fewer is metastable by about 0.5 eV. In r²SCAN+rVV10 the vacancy can heal by 0.7 eV.", "r²SCAN+rVV10": 4.3, "HSE06-D3(BJ)": 3.59, "rev-vdW-DF2": 3.21, "RPBE": 0.7, "ωB97M-V": 4.13}], "agreement": {"margin": 0.03, "all methods but RPBE": {"on_each_member's_sign": {"agree": 2, "disagree": 0}, "on_each_pair's_order": {"agree": 1, "disagree": 0}}, "all methods": {"on_each_member's_sign": {"agree": 2, "disagree": 0}, "on_each_pair's_order": {"agree": 1, "disagree": 0}}, "HSE06-D3(BJ) against r²SCAN+rVV10": {"on_each_member's_sign": {"agree": 2, "disagree": 0}, "on_each_pair's_order": {"agree": 1, "disagree": 0}, "mean_difference": -0.615, "mean_absolute_difference_as_percent_of_the_mean_size": 13.9, "mean_absolute_difference_in_changes_between_members_as_percent_of_their_mean_size": 76.0}, "rev-vdW-DF2 against r²SCAN+rVV10": {"on_each_member's_sign": {"agree": 2, "disagree": 0}, "on_each_pair's_order": {"agree": 1, "disagree": 0}, "mean_difference": -1.03, "mean_absolute_difference_as_percent_of_the_mean_size": 23.4, "mean_absolute_difference_in_changes_between_members_as_percent_of_their_mean_size": 44.0}, "ωB97M-V against r²SCAN+rVV10": {"on_each_member's_sign": {"agree": 2, "disagree": 0}, "on_each_pair's_order": {"agree": 1, "disagree": 0}, "mean_difference": -0.17, "mean_absolute_difference_as_percent_of_the_mean_size": 3.8, "mean_absolute_difference_in_changes_between_members_as_percent_of_their_mean_size": 0.0}, "RPBE against r²SCAN+rVV10": {"on_each_member's_sign": {"agree": 2, "disagree": 0}, "on_each_pair's_order": {"agree": 1, "disagree": 0}, "mean_difference": -3.16, "mean_absolute_difference_as_percent_of_the_mean_size": 71.5, "mean_absolute_difference_in_changes_between_members_as_percent_of_their_mean_size": 348.0}}}, {"quantity": "the energy of the whole removal from this site, in eV", "methods_and_checks": ["A model of a step in thermal atomic layer etching. Materials and reagents are varied systematically, so this pair needn't be a known or workable etch. Each value is the energy of its equation's right side less the left, so a large positive one is a very unfavourable step. What isn't in square brackets is a gas. Each gas is the one written molecule, though some would condense or form dimers, as those of Al and Ga do strongly. Plane-wave PAW DFT, with no zero-point terms. Learned potentials proposed the structures, r²SCAN+rVV10 converged them, and any other method is a single point on those. RPBE has no dispersion term, so can put a state that dispersion binds, as it does a large adsorbed molecule, far too high. This sort missed our check against the temperatures at which chlorosilanes and TiCl₄ begin to etch fluoride powders, which tests only an order. Over 17 cases, the energy of an atom's whole removal from one flat face in r²SCAN+rVV10 put 28 of 38 like pairs (74%) in the measured order, where the mark was 75% and chance gives 50%. Those cases rest on seven slabs, and no other ligand or sort of surface was tested. With two or more ligands on the atom, one search alone can miss a far lower form. "], "members": [{"member": "1", "note": "[surface] + CF₃COOH → [vacancy] + ZnF(CF₃COO) + HF. In r²SCAN+rVV10 the vacancy can heal by 0.7 eV.", "r²SCAN+rVV10": 3.9, "HSE06-D3(BJ)": 3.45, "rev-vdW-DF2": 3.05, "RPBE": 1.84, "ωB97M-V": 3.72}, {"member": "2", "note": "[surface] + 2 CF₃COOH → [vacancy] + Zn(CF₃COO)₂ + 2 HF. In r²SCAN+rVV10 the vacancy can heal by 0.7 eV.", "r²SCAN+rVV10": 3.55, "HSE06-D3(BJ)": 3.11, "rev-vdW-DF2": 2.79, "RPBE": 1.68, "ωB97M-V": 3.38}], "agreement": {"margin": 0.03, "all methods but RPBE": {"on_each_member's_sign": {"agree": 2, "disagree": 0}, "on_each_pair's_order": {"agree": 1, "disagree": 0}}, "all methods": {"on_each_member's_sign": {"agree": 2, "disagree": 0}, "on_each_pair's_order": {"agree": 1, "disagree": 0}}, "HSE06-D3(BJ) against r²SCAN+rVV10": {"on_each_member's_sign": {"agree": 2, "disagree": 0}, "on_each_pair's_order": {"agree": 1, "disagree": 0}, "mean_difference": -0.445, "mean_absolute_difference_as_percent_of_the_mean_size": 11.9, "mean_absolute_difference_in_changes_between_members_as_percent_of_their_mean_size": 2.9}, "rev-vdW-DF2 against r²SCAN+rVV10": {"on_each_member's_sign": {"agree": 2, "disagree": 0}, "on_each_pair's_order": {"agree": 1, "disagree": 0}, "mean_difference": -0.805, "mean_absolute_difference_as_percent_of_the_mean_size": 21.6, "mean_absolute_difference_in_changes_between_members_as_percent_of_their_mean_size": 25.7}, "ωB97M-V against r²SCAN+rVV10": {"on_each_member's_sign": {"agree": 2, "disagree": 0}, "on_each_pair's_order": {"agree": 1, "disagree": 0}, "mean_difference": -0.175, "mean_absolute_difference_as_percent_of_the_mean_size": 4.7, "mean_absolute_difference_in_changes_between_members_as_percent_of_their_mean_size": 2.9}, "RPBE against r²SCAN+rVV10": {"on_each_member's_sign": {"agree": 2, "disagree": 0}, "on_each_pair's_order": {"agree": 1, "disagree": 0}, "mean_difference": -1.96, "mean_absolute_difference_as_percent_of_the_mean_size": 52.8, "mean_absolute_difference_in_changes_between_members_as_percent_of_their_mean_size": 54.3}}}, {"quantity": "the energy of the whole removal from the bulk crystal, in eV", "methods_and_checks": ["A model of a step in thermal atomic layer etching. Materials and reagents are varied systematically, so this pair needn't be a known or workable etch. Each value is the energy of its equation's right side less the left, so a large positive one is a very unfavourable step. What isn't in square brackets is a gas. Each gas is the one written molecule, though some would condense or form dimers, as those of Al and Ga do strongly. Plane-wave PAW DFT, with no zero-point terms. Learned potentials proposed the structures, r²SCAN+rVV10 converged them, and any other method is a single point on those. RPBE has no dispersion term, so can put a state that dispersion binds, as it does a large adsorbed molecule, far too high. This sort missed our check against the temperatures at which chlorosilanes and TiCl₄ begin to etch fluoride powders, which tests only an order. Over 17 cases, the energy of an atom's whole removal from one flat face in r²SCAN+rVV10 put 28 of 38 like pairs (74%) in the measured order, where the mark was 75% and chance gives 50%. Those cases rest on seven slabs, and no other ligand or sort of surface was tested. With two or more ligands on the atom, one search alone can miss a far lower form. "], "members": [{"member": "1", "note": "[Zn's share of the crystal] + CF₃COOH → ZnF(CF₃COO) + HF.", "r²SCAN+rVV10": 2.72, "HSE06-D3(BJ)": 2.44, "rev-vdW-DF2": 2.12, "RPBE": 1.29, "ωB97M-V": 2.59}, {"member": "2", "note": "[Zn's share of the crystal] + 2 CF₃COOH → Zn(CF₃COO)₂ + 2 HF.", "r²SCAN+rVV10": 2.37, "HSE06-D3(BJ)": 2.1, "rev-vdW-DF2": 1.86, "RPBE": 1.13, "ωB97M-V": 2.25}], "agreement": {"margin": 0.03, "all methods but RPBE": {"on_each_member's_sign": {"agree": 2, "disagree": 0}, "on_each_pair's_order": {"agree": 1, "disagree": 0}}, "all methods": {"on_each_member's_sign": {"agree": 2, "disagree": 0}, "on_each_pair's_order": {"agree": 1, "disagree": 0}}, "HSE06-D3(BJ) against r²SCAN+rVV10": {"on_each_member's_sign": {"agree": 2, "disagree": 0}, "on_each_pair's_order": {"agree": 1, "disagree": 0}, "mean_difference": -0.275, "mean_absolute_difference_as_percent_of_the_mean_size": 10.8, "mean_absolute_difference_in_changes_between_members_as_percent_of_their_mean_size": 2.9}, "rev-vdW-DF2 against r²SCAN+rVV10": {"on_each_member's_sign": {"agree": 2, "disagree": 0}, "on_each_pair's_order": {"agree": 1, "disagree": 0}, "mean_difference": -0.555, "mean_absolute_difference_as_percent_of_the_mean_size": 21.8, "mean_absolute_difference_in_changes_between_members_as_percent_of_their_mean_size": 25.7}, "ωB97M-V against r²SCAN+rVV10": {"on_each_member's_sign": {"agree": 2, "disagree": 0}, "on_each_pair's_order": {"agree": 1, "disagree": 0}, "mean_difference": -0.125, "mean_absolute_difference_as_percent_of_the_mean_size": 4.9, "mean_absolute_difference_in_changes_between_members_as_percent_of_their_mean_size": 2.9}, "RPBE against r²SCAN+rVV10": {"on_each_member's_sign": {"agree": 2, "disagree": 0}, "on_each_pair's_order": {"agree": 1, "disagree": 0}, "mean_difference": -1.34, "mean_absolute_difference_as_percent_of_the_mean_size": 52.5, "mean_absolute_difference_in_changes_between_members_as_percent_of_their_mean_size": 54.3}}}]}